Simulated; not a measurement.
{"formula": "NiCN2", "space_group": "P6_3/mmc", "property": "magnetic ordering temperature, exchange couplings and magnons", "method": {"name": "r²SCAN linear response, with a classical Monte Carlo", "program": "The DFT code and UppASD 6.0.2"}, "notes": ["The spins are turned slightly, with all the electrons free to relax, and the energy is mapped on E = −Σ J e·e over pairs of unit vectors, so a positive J favours parallel spins.", "The magnons are from linear spin-wave theory without anisotropy.", "The Curie–Weiss temperature is much rougher than an ordering temperature, and can have the wrong sign where couplings compete.", "A coupling's neighbours are the number of such pairs that an atom of its first site has, on average.", "With the same couplings, quantum spins S would have mean-field and Curie–Weiss temperatures (S + 1)/S times as large as these classical ones.", "The remaining notes are on the crystal's structure and ground state.", "A non-collinear magnetic order, of which none was calculated, may be lower.", "r²SCAN can choose the wrong magnetic order, or give one to a crystal that really has none."], "caution": "The crystal's structure or ground state is in some doubt; see the notes after the results.", "structure": {"cell": {"a": 3.13, "c": 9.236}, "sites": [["Ni", "2a", 0, 0, 0], ["C", "2c", "1/3", "2/3", 0.25], ["N", "4f", "1/3", "2/3", 0.1172]], "relaxed_in": "r²SCAN", "starting_structure": "a measured one from the Crystallography Open Database"}, "values": {"neel_temperature_K": 293, "mean_field_temperature_K": 555, "curie_weiss_temperature_K": -373, "model_keeps_the_order": true, "magnon_bandwidth_meV": 174, "fastest_magnon_speed_km_per_s": 98, "slowest_magnon_speed_km_per_s": 16, "mean_spins_with_what_they_induce_μB": {"Ni": 1.8}, "chief_couplings": [{"pair": "Ni–Ni", "distance_Å": 3.13, "neighbours": 6, "spins": "parallel", "J_meV": 3.9}, {"pair": "Ni–Ni", "distance_Å": 4.62, "neighbours": 2, "spins": "opposed", "J_meV": -56.2}, {"pair": "Ni–Ni", "distance_Å": 5.58, "neighbours": 12, "spins": "opposed", "J_meV": -0.7}, {"pair": "Ni–Ni", "distance_Å": 6.26, "neighbours": 6, "spins": "parallel", "J_meV": -0.6}]}, "ground_state": {"method": "r²SCAN", "program": "dft", "energy_above_hull_meV_per_atom": 48, "magnetic_order": "antiferromagnetic"}, "notes_on_the_results": {"notes": ["In this calculation it is an insulator.", "All of one atom's couplings add up to: Ni +143 meV. In such a sum each counts as positive where it favours this order. The model fades them out between 7 and 14 Å, and each sum is of the faded ones, though the chief couplings are given whole. In the model, parallel spins lie 120 meV per spin above this order, with the structure held.", "In the model this order is stable against every small turn, so no spiral, canting or other order lies lower.", "The response is on a k-mesh of 324 points, with a smearing of 0.05 eV.", "For Cr, Mn, Fe and Ni, r²SCAN's couplings are usually too strong (judging by Alaei et al., arXiv:2504.15764). Classical spins order too low, which partly hides that in the temperature.", "The remaining notes are on the crystal's structure and ground state.", "Without a U, the gap in r²SCAN of a compound with moments on an open d shell can be several times too narrow."]}, "run_times": {"this_property": ["r²SCAN single point (8 atoms, 243 k-points, spin-polarised, light settings): 7 s on 4 vCPUs (AMD EPYC).", "r²SCAN single point with exchange couplings (8 atoms, 324 k-points, spin-polarised): 3.3 min on 4 vCPUs (Intel Xeon).", "UppASD, classical Heisenberg Monte Carlo temperature scan with the model's ground state and spin waves (2 spins and 270 couplings per cell, supercells of some thousands of spins): 1.9 min on 2 vCPUs (AMD EPYC).", "Together these used 18 vCPU-minutes."]}}